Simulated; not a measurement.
{"formula": "C8H5Cl2NO", "space_group": "P2_1/c", "property": "effective masses", "method": {"name": "r²SCAN+rVV10 without spin–orbit coupling or phonons, as the bare bands' conductivity masses, averaged over each edge's carriers at 300 K", "program": "The DFT code and BoltzTraP2 26.3.1", "known_error": "We have no test on crystals of molecules, whose masses depend strongly on the functional, and whose real carriers often hop as small polarons."}, "notes": ["A carrier's mass is the harmonic mean over directions.", "The distance to the next band is the least at one k-point, among the states within 0.1 eV of the edge.", "Coordinates of k are in the reciprocal axes of the conventional cell.", "The remaining notes are on the crystal's structure and ground state.", "In a crystal of molecules, the gap in r²SCAN+rVV10 was typically 35 to 45% narrower than by G₀W₀ in our tests."], "structure": {"cell": {"a": 11.196, "b": 5.938, "c": 14.665, "beta": 124.89}, "sites": [["C", "4e", 0.1255, 0.1856, 0.4758], ["C", "4e", 0.2068, 0.0508, 0.1127], ["C", "4e", 0.2217, 0.1423, 0.9647], ["C", "4e", 0.2307, 0.5685, 0.7029], ["C", "4e", 0.269, -0.0175, 0.0574], ["C", "4e", 0.318, 0.7606, 0.7352], ["C", "4e", 0.3555, 0.7066, 0.5901], ["C", "4e", 0.3799, 0.6702, 0.1802], ["H", "4e", 0.0624, 0.17, 0.5838], ["H", "4e", 0.1834, -0.0165, 0.2464], ["H", "4e", 0.3379, 0.6419, 0.305], ["H", "4e", 0.4021, 0.758, 0.546], ["H", "4e", 0.447, 0.5202, 0.2073], ["O", "4e", 0.065, 0.0235, 0.4155], ["N", "4e", 0.1226, 0.2551, 0.5622], ["Cl", "4e", 0.1127, 0.0163, 0.8308], ["Cl", "4e", 0.371, 0.213, 0.4773]], "relaxed_in": "r²SCAN+rVV10", "starting_structure": "a measured one from the Crystallography Open Database"}, "values": {"electron_mass_mₑ": 1.9, "electron_masses_by_direction_mₑ": {"at 2° from c": 1.1, "along b": 1.9, "at 2° from the normal to the bc plane": 4.9}, "electron_density_of_states_mass_mₑ": 1.9, "effective_density_of_conduction_states_at_300_K_per_cm3": 6.4e+19, "conduction_bottom_at": "zone-boundary point k = (0.5, 0, 0)", "distance_to_the_next_conduction_band_eV": 0.16, "hole_mass_mₑ": 2.8, "hole_masses_by_direction_mₑ": {"at 10° from the normal to the bc plane": 1.9, "along b": 2.0, "at 10° from c": 29}, "hole_density_of_states_mass_mₑ": 3.5, "effective_density_of_valence_states_at_300_K_per_cm3": 1.7e+20, "valence_top_at": "zone-boundary point k = (0.5, 0, 0)", "distance_to_the_next_valence_band_eV": 0.0}, "ground_state": {"method": "r²SCAN+rVV10", "program": "dft", "energy_above_hull_meV_per_atom": 276, "magnetic_order": "none"}, "notes_on_the_results": {"notes": ["The remaining notes are on the crystal's structure and ground state.", "Its volume ends 6% smaller than in the measured structure from which it began. The calculation leaves out thermal and zero-point expansion."]}, "run_times": {"this_property": ["r²SCAN+rVV10 single point with band energies, 6 runs (68 atoms, 12 k-points): from 18 s (bands at 25 k-points) to 3.3 min (bands at 320 k-points) on 16 vCPUs, summing to 9.9 min.", "BoltzTraP2, band interpolation and Boltzmann transport (68 atoms, 8 bands, 435 irreducible k-points): 8 s on 4 vCPUs (Intel Xeon).", "Together these used 2.7 vCPU-hours."]}}